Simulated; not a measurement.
{"formula": "BaHoFe4O7", "space_group": "P1", "property": "band gap", "method": {"name": "HSE06, without phonons or spin–orbit coupling", "program": "our DFT code", "known_error": "In our tests on 44 magnetic insulators of 3d metals, HSE06 missed the measured gap, mostly an edge of absorption, by 0.7 eV on average, and was usually too wide."}, "notes": ["The least direct gap is taken within one spin.", "Real 4f levels can lie within the gap, and absorb light below it.", "Coordinates of k are in the reciprocal axes of the conventional cell.", "The remaining notes are on the crystal's structure and ground state.", "Ho is calculated as trivalent, with its 4f electrons held in the core, so their moment and levels are left out. Its PAW file is pslibrary's, regenerated with an added f projector that was set by agreement with VASP.", "r²SCAN+U can choose the wrong magnetic order, or give one to a crystal that really has none.", "With a U, an order of the d orbitals can distort a crystal far more than it really does."], "caution": "The crystal's structure or ground state is in some doubt; see the notes after the results.", "structure": {"cell": {"a": 6.155, "b": 6.308, "c": 6.315, "alpha": 118.41, "beta": 118.27, "gamma": 91.66}, "sites": [["Ba", "1a", 0, 0, 0], ["Ho", "1a", 0.7381, 0.2415, 0.5003], ["Fe", "1a", 0.3498, 0.6381, 0.7592], ["Fe", "1a", 0.3797, 0.6104, 0.3001], ["Fe", "1a", 0.3857, 0.1307, 0.7508], ["Fe", "1a", 0.8723, 0.6403, 0.2528], ["O", "1a", 0.4196, 0.4151, 0.4699], ["O", "1a", 0.4662, 0.011, 0.0197], ["O", "1a", 0.4977, 0.5099, 0.0188], ["O", "1a", 0.5569, 0.9714, 0.5512], ["O", "1a", 0.959, 0.5595, 0.5286], ["O", "1a", 0.982, 0.4746, 0.9975], ["O", "1a", 0.9972, 0.999, 0.4343]], "relaxed_in": "r²SCAN+U (U = 2.5 eV on Fe)", "starting_structure": "a calculated one from the Materials Project"}, "values": {"band_gap_eV": 1.93, "gap_type": "between opposite spins", "valence_top_at": "zone-boundary point k = (0, 0, 0.5)", "conduction_bottom_at": "Γ", "least_direct_gap_eV": 2.22, "least_direct_gap_at": "Γ", "sizes_of_the_largest_moments_within_atomic_spheres_μB": {"Fe": 3.76, "O": 0.22}}, "ground_state": {"method": "r²SCAN+U", "program": "our DFT code", "energy_above_hull_meV_per_atom": 47, "band_gap_eV": 1.33, "magnetic_order_without_4f_moments": "ferrimagnetic", "kind_of_order_is_decided_in_this_method": false}, "notes_on_the_results": {"notes": ["The valence top is in the majority spin, and the conduction bottom in the other.", "The remaining notes are on the crystal's structure and ground state.", "The crystal's relaxation began in space group I-4 with 13 atoms in the primitive cell, and didn't keep that symmetry.", "Another structure of this formula, one from the Materials Project in space group P2_1, lies 6 meV per atom below the crystal.", "The lowest calculated mixture of competing phases rests on the fitted energy of Fe, with which that metal's compounds are usually off by 0.1 eV for each of its atoms, and seldom by over 0.3. Alloys and other metal-rich compounds of Fe are left out in r²SCAN+U, and one of them might lower the mixture.", "The magnetic order is undecided, since the lowest states are too close to rank with confidence."]}, "run_times": {"this_property": ["Our DFT code, HSE06 single point with band energies (13 atoms, 48 k-points, bands at 6 k-points, spin-polarised): 11 min on 16 vCPUs (AMD EPYC)."]}}